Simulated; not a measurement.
{"formula": "Mn3TeO8", "space_group": "C2/m", "property": "altermagnetism and spin splitting", "method": {"name": "r²SCAN+U+rVV10 (U = 1.7 eV on Mn)", "program": "dft", "known_error": "Its classing of a given order agreed with a second analysis for all 137 antiferromagnets in our tests, so it is as sure as the calculated order and structure."}, "notes": ["These values belong to the calculated collinear order, which may well not be the real one, and another order would have others.", "The values leave out spin–orbit coupling.", "The remaining notes are on the crystal's structure and ground state.", "In our tests on oxides, the gap in r²SCAN with a U missed measured ones by 0.5 eV on average, and was about as often too wide as too narrow.", "r²SCAN+U+rVV10 can choose the wrong magnetic order, or give one to a crystal that really has none."], "caution": "The crystal's structure or ground state is in some doubt; see the notes after the results.", "values": {"is_altermagnet": false, "largest_spin_moment_within_a_sphere_μB": 3.32}, "structure": {"cell": {"a": 9.353, "b": 5.828, "c": 4.683, "beta": 95.03}, "sites": [["Mn", "2a", 0, 0, 0], ["Mn", "4f", 0.25, 0.25, 0.5], ["Te", "2b", 0, 0.5, 0], ["O", "4i", 0.1522, 0, 0.3024], ["O", "4i", 0.3485, 0, 0.6943], ["O", "8j", 0.0906, 0.2498, 0.8194]], "relaxed_in": "r²SCAN+U+rVV10 (U = 1.7 eV on Mn)", "starting_structure": "a calculated one from the Materials Project"}, "ground_state": {"method": "r²SCAN+U+rVV10", "program": "dft", "energy_above_hull_meV_per_atom": 1, "magnetic_order": "antiferromagnetic", "kind_of_order_is_decided_in_this_method": false}, "notes_on_the_results": {"notes": ["In the calculated order, spins are opposed in all of the Mn2–Mn2 pairs at 2.91 Å and in half of the Mn1–Mn2 pairs at 3.48 Å. An element's sites are numbered as they come in the structure. The real crystal's pattern can be another.", "It isn't an altermagnet, since a translation takes one spin's atoms to the other's, which makes the two spins' bands the same at every k-point. None of the orders that were searched is one.", "The remaining notes are on the crystal's structure and ground state.", "The crystal's relaxation moved far from the starting structure.", "The crystal's strongest bonds, judged by their lengths, formed layers before its relaxation, and now form a three-dimensional network.", "The magnetic order is undecided, since the lowest states are too close to rank with confidence.", "The gap depends on the order: in r²SCAN+U+rVV10 and on the same k-points, another state, with a net moment of 3.0 μB per formula unit, has a gap that is 0.10 eV narrower.", "In its magnetic order, a distortion strains the crystal by up to 0.3%, which is averaged out in the structure that is given."]}}